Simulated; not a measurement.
{"formula": "PtGa5", "space_group": "I4/mcm", "property": "orbital make-up of the electronic states", "method": {"name": "r²SCAN, with Löwdin's projections of the states", "program": "our DFT code", "known_error": "In our tests on 61 crystals, our DFT code and VASP agreed within 0.05 eV on a centre and 1 point on a share nine times in ten, but another choice of orbitals often changes a share by 10 to 60% of itself, and typically moves a centre by 0.1 eV, or by 0.3 for an early metal's d and 0.7 for a metal's p."}, "notes": ["Our DFT code projects the states on free atoms' orbitals, made orthogonal by Löwdin's method, and our own script averages over energy, so counts and shares are approximate.", "A shell's centre is the mean energy of the middle 80% of its filled states, over all its element's atoms, and its marks are the means around their 10% and 90% points. Its count includes its share of the bonds, so a formally empty shell has one too.", "Energies are from the Fermi level, and states are counted down to −12 eV, or −17 for Ga 4s and Ga 4p. A shell may have gaps between its marks, so its centre is a mean and needn't be a level. Weight in a distant band can pull a mark far out, and the centre too.", "Densities of states are of both spins, and are converged to about 5%, except beside narrow peaks and in dips. Those at the Fermi level are averaged over about 0.1 eV, so beside a steep edge they take in its tail.", "The rest of the states lies in shells that aren't named, such as most elements' outer s, or in no orbital, as between the atoms. Most metals' empty p shells aren't projected on, so their neighbours' counts and shares take in part of that weight.", "These states are calculated without spin–orbit coupling, which would split Pt 5d."], "caution": "The crystal's structure or ground state is in some doubt; see the notes after the results.", "values": {"filled_shells": {"Pt 5d": {"electrons_per_atom": 8.8, "centre_eV": -4.69, "lower_mark_eV": -6.5, "upper_mark_eV": -2.6}, "Ga 4s": {"electrons_per_atom": 1.1, "centre_eV": -6.31, "lower_mark_eV": -10.4, "upper_mark_eV": -1.4}, "Ga 4p": {"electrons_per_atom": 2.0, "centre_eV": -4.39, "lower_mark_eV": -9.4, "upper_mark_eV": -0.9}}, "states_at_the_fermi_level_per_eV_per_atom": 0.13, "mean_states_per_eV_per_atom_in_ranges_from_the_fermi_level": {"−1.5 to 0 eV": 0.32, "−0.3 to 0 eV": 0.16, "0 to 0.3 eV": 0.12, "0 to 1.5 eV": 0.28}, "shares_at_the_fermi_level_percent": {"Ga 4p": 64, "Ga 4s": 24, "Pt 5d": 8, "the rest": 4}, "states_at_the_fermi_level_per_eV_per_atom_of_its_element": {"Pt 5d": 0.061, "Ga 4s": 0.037, "Ga 4p": 0.1}}, "structure": {"cell": {"a": 6.452, "c": 9.875}, "sites": [["Pt", "4a", 0, 0, 0.25], ["Ga", "4c", 0, 0, 0], ["Ga", "16l", 0.1434, 0.6434, 0.14]], "relaxed_in": "r²SCAN", "starting_structure": "a calculated one from the Alexandria database"}, "ground_state": {"method": "r²SCAN", "program": "our DFT code", "energy_above_hull_meV_per_atom": 25, "magnetic_order": "none"}, "notes_on_the_results": {"notes": ["Within 1.5 eV of the Fermi level the density of states, per eV and atom and averaged over about 0.1 eV, is highest (0.47) at +1.40 eV. Within 1.5 eV of the Fermi level it is lowest (0.11) at +0.10 eV.", "The remaining notes are on the crystal's structure and ground state.", "The crystal lies 25 meV per atom above another structure of this formula, one from the Materials Project in space group P2_1/m."]}, "run_times": {"this_property": ["Our DFT code, r²SCAN single point with density of states (12 atoms, 7×7×7 k-mesh, 13×13×13 k-mesh for the density of states): 49 s on 16 vCPUs (Intel Xeon)."]}}